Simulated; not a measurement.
{"material": "amorphous Si₅₇Ge₂₉Ca₁₄ oxide", "family": "silicate glasses and oxynitrides", "design": {"base": "Si", "second": "Ca", "second_percent": 14, "third": "Ge", "third_percent": 29, "fourth": null, "fourth_percent": 0, "nitrogen": 0}, "nominal_atomic_percent": {"Ca": 4.9, "Ge": 10.14, "O": 65.03, "Si": 19.93}, "method": "One cell of this glass, which learned potentials quenched from the melt and DFT then relaxed. One cell's values scatter about the glass's. Springs kept the hot anions from pairing. So fast a quench leaves more disorder than a real glass has, and the composition may really crystallise or unmix. VASP then calculated the cells in r²SCAN+rVV10 at one k-point, without spin. A cell counts as relaxed if no force is over 0.15 eV/Å. A learned potential proposes how the ions follow a strain or a field, and directions in which it slides are pinned. That can leave one cell's modulus a fifth too high. The moduli are Voigt's averages, an upper bound. Neighbours are counted within 1.32 times the cation's usual distance to its three nearest anions, and their means are over the cations. The mean bond length averages each kind of bond's median. The formation energy is from the elements' crystals and molecules, whose runs had their own cutoff and k-meshes, with no correction. The electrons' responses are plain r²SCAN's. The spectrum is of independent electrons on a finer mesh, with the empty bands raised by HSE06's shift. Tauc's line is fitted where α is 30,000 to 200,000 per cm, and no gap is given where it ends well below the cells' lowest transitions. The index is at 633 nm, from ε∞ in a finite field, with that spectrum's dispersion.", "check_against_measurements": {"summary": "Against measurements on dense films and bulk glasses of oxides and oxynitrides, this method's mean error, and its root-mean-square error in a change, were: density 1% low and 5% (45 cases); Young's modulus 18% low and 21% (29 cases); index 1% high and 3% (34 cases); dielectric constant κ 3% low and 37% (76 cases); Tauc gap 13% low and 23% (31 cases, and 1 with no value). Over amorphous materials of all sorts, they were 1% high and 2% for 50 bond lengths, and 1% high and 13% for 53 coordination numbers. No formation energy or thermal conductivity was compared.", "properties": {"density": {"bar": "met", "least_change_taken_as_resolved": "12%"}, "Young's modulus": {"bar": "missed, with an error in a change of 21% (23% among films), against a bar of 11% and 64% for predicting no change", "least_change_taken_as_resolved": "26%"}, "refractive index": {"bar": "missed, with an error in a change of 4.1% among films, against a bar of 3.5% and 19% for predicting no change", "least_change_taken_as_resolved": "7%"}, "dielectric constant κ": {"bar": "missed, with an error in a change of 37% (45% among films), against a bar of 15% and 90% for predicting no change", "least_change_taken_as_resolved": "57%"}, "Tauc gap": {"bar": "missed, with an error in a change of 23%, against a bar of 9% and 39% for predicting no change", "least_change_taken_as_resolved": "26%"}, "mean bond length": {"bar": "missed, with an error in a change of 2.7% among films, against a bar of 2% and 22% for predicting no change", "least_change_taken_as_resolved": "4%"}, "mean coordination number": {"bar": "missed, with an error in a change of 13% (15% among films), against a bar of 10% and 69% for predicting no change", "least_change_taken_as_resolved": "17%"}}}, "atoms_in_the_cell": {"Ca": 5, "Ge": 10, "O": 65, "Si": 20}, "density_g_per_cm3": 2.938, "mean_coordination": 4.371, "mean_bond_length_angstrom": 1.829, "formation_energy_ev_per_atom": -2.648, "static_dielectric_constant": 5.866, "refractive_index": 1.579, "tauc_gap_ev": 5.69, "electronic_dielectric_constant": 2.457, "hse06_gap_between_levels_at_gamma_ev": 5.07, "failures": ["It gave no elastic constants. They came out unstable, which this method's noise can cause."], "structure_from_the_learned_potential": {"cubic_cell_side_angstrom": 11.299, "positions_angstrom": {"Ca": [[6.391, 2.349, 7.657], [2.374, 10.648, 7.975], [6.357, 8.791, 7.989], [9.979, 8.047, 7.609], [9.723, 4.098, 5.825]], "Ge": [[7.567, 7.08, 3.646], [7.843, 0.041, 10.137], [3.022, 9.978, 2.272], [7.679, 9.672, 5.143], [6.533, 4.942, 5.604], [3.231, 3.669, 9.54], [0.244, 1.5, 6.978], [3.064, 7.669, 6.96], [3.602, 4.531, 7.011], [5.964, 2.378, 4.04]], "O": [[0.547, 1.031, 8.679], [1.748, 3.659, 10.523], [5.959, 9.886, 5.484], [11.282, 0.712, 11.216], [7.789, 4.906, 6.884], [2.413, 8.491, 3.033], [3.654, 6.199, 6.282], [10.841, 10.1, 9.422], [9.242, 0.996, 9.565], [1.256, 10.386, 4.376], [10.388, 7.678, 10.115], [10.703, 0.409, 2.466], [10.676, 5.082, 10.525], [3.566, 11.043, 3.508], [1.914, 8.308, 5.772], [6.353, 6.635, 8.36], [4.085, 8.923, 7.512], [4.247, 9.536, 1.111], [9.805, 1.996, 4.446], [2.664, 3.778, 5.741], [7.922, 9.81, 9.422], [1.727, 10.795, 1.421], [5.539, 11.276, 7.63], [3.833, 7.811, 10.371], [6.051, 5.432, 0.032], [6.904, 4.121, 9.262], [2.246, 1.733, 4.162], [11.269, 3.15, 6.876], [0.008, 8.002, 4.023], [7.07, 3.734, 4.422], [5.725, 1.307, 5.434], [6.503, 6.54, 4.948], [8.896, 2.289, 1.972], [8.282, 8.838, 6.509], [10.209, 0.387, 6.539], [3.594, 11.075, 5.906], [6.228, 8.035, 0.159], [3.211, 5.213, 8.648], [8.468, 6.475, 0.168], [1.456, 8.81, 10.583], [4.607, 3.406, 10.604], [0.043, 5.27, 3.963], [4.479, 3.198, 3.807], [7.722, 0.374, 0.579], [7.699, 8.804, 3.628], [6.354, 1.01, 9.676], [2.27, 4.158, 3.172], [8.882, 6.016, 8.898], [9.142, 6.377, 3.755], [6.966, 2.97, 0.39], [1.562, 0.637, 6.288], [8.271, 11.26, 4.784], [10.387, 6.485, 6.073], [6.813, 6.504, 2.22], [1.897, 7.668, 8.352], [8.239, 2.145, 6.48], [5.318, 4.147, 6.539], [6.47, 1.547, 2.614], [0.737, 5.12, 1.356], [11.285, 2.999, 2.614], [3.568, 0.495, 9.408], [10.74, 9.621, 0.757], [3.693, 2.88, 8.033], [1.74, 6.257, 10.625], [5.306, 9.913, 9.967]], "Si": [[10.173, 1.883, 2.863], [5.17, 11.172, 6.023], [7.495, 1.78, 1.36], [10.758, 0.45, 9.709], [0.923, 4.964, 11.066], [2.412, 0.223, 4.781], [9.064, 1.089, 5.636], [6.116, 3.946, 10.735], [6.903, 6.651, 0.625], [5.054, 0.073, 9.259], [10.588, 6.629, 4.501], [2.304, 7.567, 9.931], [9.596, 6.259, 10.341], [4.857, 8.831, 11.104], [11.157, 9.024, 10.617], [2.924, 3.186, 4.275], [7.391, 5.482, 8.393], [0.167, 11.043, 1.211], [0.746, 4.402, 2.783], [1.424, 8.772, 4.306]]}}, "structure_relaxed_by_dft": {"cubic_cell_side_angstrom": 11.264, "positions_angstrom": {"Ca": [[6.32, 2.35, 7.617], [2.401, 10.691, 7.94], [6.336, 8.759, 7.947], [10.006, 8.04, 7.581], [9.672, 4.118, 5.839]], "Ge": [[7.538, 7.049, 3.632], [7.861, 0.039, 10.079], [3.026, 9.929, 2.279], [7.678, 9.63, 5.117], [6.475, 4.942, 5.568], [3.193, 3.597, 9.473], [0.259, 1.554, 6.98], [3.016, 7.664, 6.957], [3.538, 4.515, 6.955], [5.959, 2.361, 4.018]], "O": [[0.602, 1.056, 8.673], [1.719, 3.587, 10.478], [5.954, 9.835, 5.475], [0.002, 0.735, 11.219], [7.735, 4.92, 6.842], [2.401, 8.459, 3.07], [3.585, 6.198, 6.249], [10.869, 10.08, 9.424], [9.26, 1.012, 9.537], [1.233, 10.386, 4.36], [10.344, 7.659, 10.105], [10.678, 0.414, 2.503], [10.643, 5.043, 10.404], [3.573, 11.005, 3.505], [1.831, 8.328, 5.807], [6.285, 6.62, 8.345], [4.052, 8.916, 7.504], [4.251, 9.475, 1.122], [9.776, 2.011, 4.473], [2.611, 3.802, 5.647], [7.947, 9.78, 9.339], [1.732, 10.748, 1.429], [5.509, 11.237, 7.612], [3.839, 7.774, 10.33], [5.996, 5.386, 0.026], [6.895, 4.108, 9.218], [2.246, 1.739, 4.085], [11.228, 3.205, 6.917], [11.221, 8.016, 4.02], [7.054, 3.724, 4.407], [5.71, 1.296, 5.419], [6.433, 6.547, 4.922], [8.867, 2.278, 1.986], [8.275, 8.771, 6.475], [10.193, 0.413, 6.568], [3.574, 11.041, 5.884], [6.237, 7.987, 0.155], [3.194, 5.166, 8.613], [8.441, 6.387, 0.162], [1.453, 8.723, 10.64], [4.6, 3.333, 10.5], [0.089, 5.294, 3.934], [4.482, 3.198, 3.771], [7.727, 0.351, 0.564], [7.71, 8.775, 3.589], [6.372, 1.014, 9.629], [2.286, 4.16, 3.066], [8.834, 6.033, 8.84], [9.096, 6.305, 3.808], [6.951, 2.938, 0.373], [1.569, 0.71, 6.248], [8.266, 11.228, 4.796], [10.394, 6.452, 6.079], [6.8, 6.436, 2.212], [1.86, 7.642, 8.359], [8.195, 2.147, 6.5], [5.263, 4.139, 6.505], [6.453, 1.508, 2.597], [0.655, 5.095, 1.308], [11.252, 2.999, 2.635], [3.583, 0.516, 9.429], [10.687, 9.606, 0.785], [3.593, 2.826, 7.936], [1.777, 6.179, 10.596], [5.325, 9.879, 9.952]], "Si": [[10.14, 1.889, 2.889], [5.153, 11.124, 6.001], [7.482, 1.753, 1.347], [10.775, 0.47, 9.701], [0.904, 4.907, 10.993], [2.402, 0.25, 4.754], [9.039, 1.099, 5.661], [6.093, 3.906, 10.679], [6.878, 6.586, 0.618], [5.065, 0.073, 9.252], [10.56, 6.613, 4.502], [2.303, 7.518, 9.928], [9.56, 6.228, 10.283], [4.867, 8.783, 11.072], [11.128, 8.99, 10.622], [2.916, 3.195, 4.194], [7.345, 5.483, 8.354], [0.17, 11.017, 1.243], [0.744, 4.408, 2.745], [1.382, 8.77, 4.316]]}}, "run_times": ["melt and quench on the learned potential PET-MAD-S 1.6 (with VASP's single points, to correct its pressure), 6 runs (100 to 103 atoms): 6,732 to 13,722 s each on 4 vCPUs (AMD EPYC).", "r²SCAN+rVV10 relaxation in VASP, 6 runs (100 to 103 atoms): 502 to 1,943 s each on 16 vCPUs (AMD EPYC, Intel Xeon).", "r²SCAN response to a field in VASP, 4 runs (100 atoms): 1,491 to 2,813 s each on 16 vCPUs (AMD EPYC).", "r²SCAN+rVV10 force constants in VASP, 4 runs (100 atoms): 983 to 1,769 s each on 16 vCPUs (AMD EPYC, Intel Xeon).", "r²SCAN+rVV10 elastic constants in VASP, 5 runs (100 to 103 atoms): 1,544 to 2,360 s each on 16 vCPUs (AMD EPYC, Intel Xeon).", "HSE06 levels in VASP, 4 runs (100 atoms): 204 to 338 s each on 16 vCPUs (AMD EPYC, Intel Xeon).", "r²SCAN optical spectrum in VASP, 4 runs (100 atoms): 543 to 1,204 s each on 16 vCPUs (AMD EPYC).", "r²SCAN response to a field in VASP (again, by damped steps, as the Born charges had missed their sum rule), 2 runs (100 atoms): 2,134 to 3,819 s each on 16 vCPUs (AMD EPYC).", "r²SCAN+rVV10 elastic constants in VASP, with no result: 1,800 s on 16 vCPUs (Intel Xeon)."]}